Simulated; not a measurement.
{"material": "amorphous InLuO₃ on GaN", "family": "amorphous insulators on GaN and silicon carbide", "design": {"channel": "GaN", "host": "Lu", "guest": "In", "share": 0.5, "nitrogen": 0}, "what": "one cell of amorphous InLuO₃", "formula": "In22Lu22O66", "method": "Quenched from the melt with the learned potential PET-MAD, which also gave the vibrations, and relaxed with its cell in r²SCAN (our DFT code). The gap with vibrations is from one snapshot, so its difference from the gap at rest is noisy. A gap is at Γ. It passes over one filled level for every 20 anions, and up to as many empty ones that are spread over fewer than ten atoms. The optical permittivity is from r²SCAN in VASP.", "check_against_measurements": {"summary": "Barriers for holes were compared with 18 photoemission values from three groups, mostly of simple oxides on GaN. A change of insulator within one group's values was 0.63 eV off, against 1.03 eV for predicting no change, but among the metal oxides alone it was hardly better than predicting no change. Barriers for electrons failed the same check (1.6 eV off, no better than no change), and oxynitrides, the interface's own dipole and the other properties are unchecked.", "properties": {"barrier for holes": {"bar": "missed, with an error in a change of 0.63 eV, where 0.5 was allowed and predicting no change gives 1.03", "least_change_taken_as_resolved": "0.65 eV"}}, "failed": {"barrier for electrons": "an error in a change of 1.63 eV, against a bar of 0.50 and 1.60 for predicting no change"}}, "known_limit": "Against 12 measured cases on GaN and SiC, ten of this method's conduction edges were within about 0.8 eV, as often high as low. MgO's was about 3 eV too low, and that of an oxide of Al and Ti 1.5 eV too high. So a change in the barrier for electrons between insulators was no better than predicting none.", "caveats": ["By our own rule, a cell is partly crystallised if its cations' strongest Bragg peak is over half a perfect crystal's. Glassy ones have 0.15 to 0.4 of it, and some lie between.", "The hybrid's gaps of these glasses can miss those of real films by about 2 eV either way. Silica's is 9.9 eV against a measured 8.9 (Afanas'ev and Stesmans, 2000), and MgO's barriers on GaN are 2.3 eV for holes and 0.1 for electrons, against a measured 1.2 and 2.8 (Supardan and colleagues, 2019)."], "quench_ps": 14.7, "partly_crystallised": false, "density_g_cm3": 8.099, "optical_permittivity_zz": 4.011, "gap_ev": {"r2scan": 2.157, "hse06": 3.166, "dielectric_dependent_pbe0": 3.888, "dielectric_dependent_pbe0_with_vibrations": 3.516}, "cations": {"In": {"anions_around": 5.364, "median_bond_angstrom": 2.153}, "Lu": {"anions_around": 6.273, "median_bond_angstrom": 2.241}}, "largest_force_left_ev_angstrom": 0.015, "structure_from_learned_potential": {"lattice_angstrom": [[11.494, 0.0, 0.0], [0.0, 11.494, 0.0], [0.0, 0.0, 11.494]], "sites_fractional": [["In", 0.1857, 0.7017, 0.5714], ["O", 0.4621, 0.1576, 0.2399], ["O", 0.9183, 0.8937, 0.7284], ["In", 0.1202, 0.9773, 0.4173], ["O", 0.0574, 0.1653, 0.4059], ["O", 0.4005, 0.0837, 0.9288], ["O", 0.3644, 0.7983, 0.251], ["Lu", 0.4261, 0.6953, 0.4037], ["O", 0.9313, 0.9624, 0.4392], ["O", 0.0986, 0.8769, 0.5753], ["O", 0.0389, 0.1348, 0.0894], ["O", 0.0672, 0.4095, 0.5748], ["O", 0.0141, 0.6466, 0.6076], ["O", 0.7973, 0.1367, 0.6036], ["Lu", 0.1625, 0.2473, 0.5617], ["In", 0.6593, 0.6803, 0.9418], ["Lu", 0.9169, 0.8141, 0.549], ["O", 0.6739, 0.1056, 0.0568], ["In", 0.4189, 0.1722, 0.4228], ["Lu", 0.4543, 0.717, 0.7429], ["O", 0.7296, 0.3053, 0.7719], ["In", 0.8542, 0.1494, 0.0561], ["In", 0.89, 0.2346, 0.7364], ["O", 0.2841, 0.3112, 0.702], ["Lu", 0.6968, 0.6451, 0.2885], ["O", 0.6346, 0.4909, 0.9354], ["O", 0.5915, 0.6461, 0.1322], ["O", 0.4977, 0.7489, 0.9217], ["O", 0.1268, 0.0034, 0.8982], ["Lu", 0.2253, 0.4648, 0.3653], ["Lu", 0.1195, 0.9488, 0.0908], ["O", 0.4714, 0.9872, 0.4082], ["O", 0.0535, 0.1619, 0.692], ["O", 0.8993, 0.1136, 0.8804], ["In", 0.4125, 0.9715, 0.2314], ["In", 0.8539, 0.4507, 0.9376], ["O", 0.661, 0.4026, 0.236], ["Lu", 0.9026, 0.7961, 0.8935], ["O", 0.6132, 0.7864, 0.3605], ["O", 0.7223, 0.8594, 0.8857], ["O", 0.261, 0.026, 0.7089], ["Lu", 0.3971, 0.4271, 0.602], ["In", 0.8712, 0.4086, 0.2284], ["O", 0.2623, 0.0477, 0.1596], ["O", 0.2813, 0.8103, 0.4612], ["In", 0.0786, 0.238, 0.242], ["In", 0.6584, 0.7073, 0.552], ["Lu", 0.4193, 0.7246, 0.09], ["Lu", 0.6518, 0.4788, 0.749], ["O", 0.8336, 0.4004, 0.4211], ["In", 0.1973, 0.725, 0.2766], ["O", 0.775, 0.3168, 0.0298], ["O", 0.4656, 0.1204, 0.6026], ["Lu", 0.3615, 0.411, 0.8729], ["In", 0.7587, 0.9801, 0.7334], ["In", 0.1934, 0.6811, 0.9059], ["O", 0.048, 0.4101, 0.3054], ["In", 0.3024, 0.9331, 0.8648], ["O", 0.5823, 0.5734, 0.4221], ["O", 0.3165, 0.3244, 0.4576], ["O", 0.2628, 0.7491, 0.7457], ["O", 0.2359, 0.3264, 0.1958], ["O", 0.2327, 0.285, 0.9596], ["O", 0.2602, 0.8208, 0.0023], ["O", 0.1094, 0.8815, 0.2653], ["O", 0.4406, 0.5279, 0.7521], ["O", 0.5014, 0.2956, 0.7894], ["O", 0.87, 0.2234, 0.2356], ["O", 0.3162, 0.5693, 0.5201], ["O", 0.8161, 0.67, 0.4673], ["O", 0.5842, 0.398, 0.593], ["O", 0.4924, 0.3012, 0.0352], ["Lu", 0.3761, 0.9421, 0.5737], ["O", 0.8446, 0.5076, 0.765], ["Lu", 0.6223, 0.2148, 0.638], ["Lu", 0.6434, 0.1984, 0.2254], ["Lu", 0.3434, 0.1984, 0.0891], ["O", 0.6443, 0.6644, 0.7289], ["O", 0.1911, 0.5033, 0.8737], ["Lu", 0.8688, 0.1324, 0.4222], ["Lu", 0.5617, 0.9533, 0.9298], ["O", 0.9931, 0.3419, 0.8457], ["O", 0.8672, 0.5928, 0.2431], ["O", 0.9755, 0.8317, 0.0542], ["O", 0.0253, 0.6697, 0.8538], ["O", 0.4553, 0.9105, 0.7654], ["O", 0.8274, 0.6412, 0.9846], ["O", 0.7293, 0.063, 0.3198], ["In", 0.0797, 0.9853, 0.7179], ["In", 0.6534, 0.4061, 0.4245], ["O", 0.4868, 0.7741, 0.5676], ["O", 0.111, 0.6223, 0.3988], ["Lu", 0.0313, 0.5088, 0.7431], ["O", 0.6015, 0.2315, 0.428], ["In", 0.0839, 0.19, 0.9053], ["O", 0.7272, 0.885, 0.5752], ["In", 0.3792, 0.1602, 0.7604], ["In", 0.9617, 0.5274, 0.4627], ["Lu", 0.1784, 0.4554, 0.0659], ["In", 0.6473, 0.9479, 0.4205], ["O", 0.2613, 0.0782, 0.4773], ["O", 0.9825, 0.4588, 0.0717], ["O", 0.3322, 0.5798, 0.2747], ["O", 0.1477, 0.6394, 0.1127], ["In", 0.9665, 0.6535, 0.1083], ["O", 0.6337, 0.0881, 0.7995], ["O", 0.5008, 0.9014, 0.094], ["Lu", 0.5431, 0.4663, 0.0959], ["Lu", 0.6309, 0.24, 0.9219], ["O", 0.3729, 0.526, 0.0287]]}, "structure_after_r2scan": {"lattice_angstrom": [[11.626, -0.011, -0.182], [-0.011, 11.427, -0.201], [-0.182, -0.201, 11.474]], "sites_fractional": [["In", 0.1858, 0.6991, 0.5691], ["O", 0.4605, 0.1594, 0.2387], ["O", 0.9214, 0.8912, 0.731], ["In", 0.1177, 0.9738, 0.4165], ["O", 0.0575, 0.1618, 0.4021], ["O", 0.3988, 0.0868, 0.9303], ["O", 0.3688, 0.7945, 0.2497], ["Lu", 0.4288, 0.6906, 0.4024], ["O", 0.9322, 0.9595, 0.4395], ["O", 0.0981, 0.8716, 0.5719], ["O", 0.0354, 0.1357, 0.0826], ["O", 0.0691, 0.4047, 0.5716], ["O", 0.0146, 0.6432, 0.6042], ["O", 0.7973, 0.1454, 0.5963], ["Lu", 0.1638, 0.2421, 0.5644], ["In", 0.6612, 0.6805, 0.9566], ["Lu", 0.9153, 0.8144, 0.5498], ["O", 0.6712, 0.1121, 0.0517], ["In", 0.4165, 0.1709, 0.4227], ["Lu", 0.4552, 0.7172, 0.7428], ["O", 0.7315, 0.308, 0.7769], ["In", 0.852, 0.1486, 0.0511], ["In", 0.8895, 0.2375, 0.7316], ["O", 0.2864, 0.3095, 0.7037], ["Lu", 0.7021, 0.6475, 0.2989], ["O", 0.6318, 0.4881, 0.9409], ["O", 0.5945, 0.6513, 0.1363], ["O", 0.506, 0.7536, 0.9218], ["O", 0.1278, 0.0046, 0.897], ["Lu", 0.223, 0.4598, 0.3662], ["Lu", 0.1199, 0.9472, 0.0865], ["O", 0.4688, 0.9871, 0.4084], ["O", 0.0535, 0.1599, 0.6927], ["O", 0.8877, 0.1105, 0.8706], ["In", 0.4056, 0.9716, 0.2312], ["In", 0.8611, 0.4506, 0.9337], ["O", 0.6536, 0.3906, 0.2353], ["Lu", 0.9012, 0.7893, 0.8901], ["O", 0.6115, 0.7869, 0.3699], ["O", 0.7259, 0.865, 0.893], ["O", 0.2606, 0.0255, 0.7076], ["Lu", 0.398, 0.4241, 0.6053], ["In", 0.8659, 0.4026, 0.2188], ["O", 0.258, 0.0529, 0.161], ["O", 0.2807, 0.8045, 0.4578], ["In", 0.08, 0.2346, 0.2409], ["In", 0.6588, 0.714, 0.5576], ["Lu", 0.4218, 0.7299, 0.0846], ["Lu", 0.6518, 0.4813, 0.7529], ["O", 0.8301, 0.4048, 0.4134], ["In", 0.2019, 0.7235, 0.2785], ["O", 0.7876, 0.3237, 0.0337], ["O", 0.4648, 0.12, 0.6021], ["Lu", 0.3649, 0.4118, 0.876], ["In", 0.7674, 0.9874, 0.7512], ["In", 0.1943, 0.6806, 0.9053], ["O", 0.0414, 0.4058, 0.3051], ["In", 0.3029, 0.9329, 0.8628], ["O", 0.5829, 0.5707, 0.4182], ["O", 0.3123, 0.3195, 0.4588], ["O", 0.2635, 0.75, 0.7484], ["O", 0.2317, 0.3286, 0.1969], ["O", 0.2315, 0.2874, 0.9599], ["O", 0.2624, 0.8251, 0.0011], ["O", 0.1134, 0.8797, 0.2604], ["O", 0.4412, 0.5289, 0.7578], ["O", 0.504, 0.2984, 0.7854], ["O", 0.8641, 0.2152, 0.2344], ["O", 0.3168, 0.5664, 0.524], ["O", 0.8121, 0.6729, 0.4681], ["O", 0.584, 0.3994, 0.5932], ["O", 0.4812, 0.31, 0.0248], ["Lu", 0.3758, 0.9414, 0.5724], ["O", 0.8466, 0.5067, 0.7616], ["Lu", 0.6223, 0.2141, 0.6376], ["Lu", 0.6425, 0.1895, 0.23], ["Lu", 0.3428, 0.2003, 0.0877], ["O", 0.6443, 0.6652, 0.7295], ["O", 0.1929, 0.5021, 0.872], ["Lu", 0.8705, 0.1293, 0.4183], ["Lu", 0.564, 0.9589, 0.9323], ["O", 0.9946, 0.3412, 0.845], ["O", 0.865, 0.5899, 0.2388], ["O", 0.9748, 0.8311, 0.0527], ["O", 0.0275, 0.6675, 0.8509], ["O", 0.4541, 0.9128, 0.7673], ["O", 0.8296, 0.6389, 0.9824], ["O", 0.7271, 0.0542, 0.3214], ["In", 0.0812, 0.9824, 0.716], ["In", 0.6528, 0.4035, 0.4255], ["O", 0.4862, 0.7746, 0.5696], ["O", 0.1105, 0.6208, 0.3954], ["Lu", 0.031, 0.5077, 0.739], ["O", 0.5999, 0.2273, 0.4305], ["In", 0.0853, 0.1906, 0.9031], ["O", 0.7285, 0.8925, 0.5838], ["In", 0.3835, 0.1589, 0.761], ["In", 0.9656, 0.5227, 0.4566], ["Lu", 0.1802, 0.4583, 0.0649], ["In", 0.6437, 0.9525, 0.4297], ["O", 0.2604, 0.0746, 0.4767], ["O", 0.9895, 0.4636, 0.0699], ["O", 0.3275, 0.572, 0.2788], ["O", 0.1485, 0.6454, 0.1096], ["In", 0.9682, 0.6548, 0.1134], ["O", 0.6314, 0.0922, 0.7995], ["O", 0.4985, 0.9102, 0.0939], ["Lu", 0.5402, 0.4697, 0.1021], ["Lu", 0.631, 0.2508, 0.923], ["O", 0.374, 0.5365, 0.0308]]}, "run_times": ["r²SCAN and HSE06 on the channel's crystal in our DFT code (4 atoms): 11 s on 16 vCPUs (Intel Xeon).", "melt, quench and vibrations of the glass with PET-MAD, 6 runs (110 atoms): 2,014 to 2,132 s each on 4 vCPUs (AMD EPYC).", "r²SCAN relaxation of the glass in our DFT code, 6 runs (110 atoms): 348 to 1,799 s each on 16 vCPUs (Intel Xeon).", "levels of the glass in our DFT code, once with HSE06 and twice with dielectric-dependent PBE0, 6 runs (110 atoms): 777 to 2,196 s each on 16 vCPUs (Intel Xeon).", "melt and quench of the insulator on the channel with PET-MAD, 10 runs (292 atoms): 897 to 1,682 s each on 16 vCPUs (AMD EPYC, Intel Xeon).", "r²SCAN relaxation of the stack in our DFT code, 10 runs (382 atoms): 546 to 1,204 s each on 16 vCPUs (Intel Xeon)."]}